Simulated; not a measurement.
{"material": "amorphous SiO₂/largely crystalline HfO₂ with an oxide layer of 75% Yb and 25% Ta", "family": "dipole layers between amorphous silica and largely crystalline hafnia", "design": {"dopant": "Yb", "codopant": "Ta", "share": 25}, "added_cations_1e14_per_cm2": {"Ta": 1.81, "Yb": 5.44}, "method": "Learned potentials made this structure. NEP89 quenched the two films, and PET-MAD relaxed them, and then, with every mass set to 25 u, melted the middle of the stack at 5000 K, held it at 3200 K for 4.5 ps, cooled it to 1400 K in 9 ps and then to 100 K, and relaxed it. r²SCAN in VASP at 420 eV (PAW, Γ point, dipole correction) then relaxed it for up to 12 steps, towards 0.12 eV/Å. Atoms tagged 0 stayed where the potentials put them, and those tagged 2 moved as one body. A threshold shift is the vacuum step of a blank, which is the same stack with a layer of HfO₂, less this stack's. The learned potential is poor for open 4f shells, so it melted Lu in place of Yb, and only the DFT relaxation tells the two apart. There Yb is trivalent, with its 4f electrons held in the core, so their levels are left out of the gap. Our DFT code has no PAW file of Eu, Gd or Yb with 4f in the core, so VASP calculated these cells. The undoped ones are our DFT code's.", "check_against_measurements": "This method missed its check: for six elements, differences between mean shifts were 0.32 V off, where 0.25 was allowed and predicting no change gives 0.44. That supports a large change's direction, and not its size. The other quantities are unchecked. No measured shift was compared for Yb.", "limits": "There is no silicon channel, gate metal or fixed charge, and the layer was put at the interface by hand. The potentials have no explicit long-range electrostatics. PET-MAD's energies favour large dipoles more than r²SCAN's do, so it probably exaggerates differences between layers. The slab's free faces can set its gap. The melt's height is fixed by an assumed volume for each oxide, which the added thickness mostly repeats.", "note": "This is one small glass. Its step scatters from glass to glass by 0.6 to 1.2 V, depending on the layer, so only the mean of many is a prediction. A state's shares are of its weight inside VASP's PAW spheres, and another division would give other shares.", "zero_of_the_shifts": "The blank only adds HfO₂ to HfO₂, which should shift nothing, yet its vacuum step lies 0.26 ± 0.05 V from that of the stack with no layer, for an unknown cause. So the zero of these shifts is unsure by about that much, and those from the blank were mostly more negative than the measured ones.", "threshold_shift_of_all_cells_V": {"mean": 0.003, "standard_error": 0.075, "cells": 128, "mean_from_the_stack_with_no_layer": 0.268}, "r2SCAN": {"vacuum_step_hafnia_less_silica_eV": -1.067, "slab_gap_eV": 3.658, "highest_filled_state_shares": {"O": 0.87, "Si": 0.0, "Hf": 0.07, "Yb": 0.06, "Ta": 0.0}, "lowest_empty_state_shares": {"O": 0.13, "Si": 0.0, "Hf": 0.15, "Yb": 0.02, "Ta": 0.7}, "threshold_shift_V": 0.04, "largest_force_left_eV_per_angstrom": 0.193, "dopants": {"Ta": {"effective_coordination_number": 5.24, "oxygen_bond_angstrom": 1.955, "share_of_its_oxygens_on_Si": 0.36, "share_of_its_oxygens_on_Hf": 0.55}, "Yb": {"effective_coordination_number": 4.92, "oxygen_bond_angstrom": 2.175, "share_of_its_oxygens_on_Si": 0.59, "share_of_its_oxygens_on_Hf": 0.52}}, "Si_O_Si_bridges": 38, "oxygens_on_one_Si": 20, "O_O_bonds": 0}, "structure_from_the_learned_potentials": {"cell_angstrom": [10.5, 10.5, 29.0], "elements": "O Si O Si O O O O O O Si O Si O O O O Si O Si O O O Si O O Si O O O O Si Si Si O O Si O Si O O O O O O O Si Si Si O Si O Si Si O Si O O O O Si O Si Si O O O O O O Si O O Hf O O O O O O O Hf O O Hf O O Hf Hf Hf Hf O O O O O Hf O O O O O Hf O Hf Hf Hf O Hf O Hf Hf O O O Hf O Hf Hf O O O O Hf O O O O O O Hf O O Hf O O Hf O O Hf Hf O O O O Yb O Ta Yb Yb O O O Yb O O Yb O Ta O Yb O O O O O", "tags": "1000110001011011010110111001100111110001110011100010011110000100000001001121121222111222111222112121122121211221121121122122122221122211211222111111111111111111111111", "positions_angstrom": [[1.532, 3.872, 9.468], [8.499, 0.38, 6.282], [6.005, 5.307, 7.874], [9.253, 5.872, 6.817], [7.222, 1.808, 11.929], [6.589, 3.421, 9.996], [2.183, 1.842, 8.063], [8.112, 10.235, 7.725], [0.698, 2.908, 6.142], [6.16, 9.091, 9.257], [9.8, 2.844, 6.989], [9.353, 5.406, 10.402], [1.121, 2.306, 9.165], [5.594, 0.103, 7.256], [5.287, 4.481, 16.233], [9.431, 3.273, 11.982], [1.512, 9.627, 7.731], [6.344, 8.064, 10.502], [10.091, 1.973, 8.326], [8.809, 6.775, 9.705], [4.211, 4.22, 9.268], [7.318, 10.379, 5.27], [7.059, 1.012, 9.551], [2.908, 4.462, 10.163], [4.721, 1.459, 10.747], [7.854, 5.862, 5.985], [1.434, 7.113, 5.968], [9.411, 10.332, 11.79], [2.892, 8.521, 9.632], [1.994, 0.681, 5.702], [9.397, 4.352, 7.356], [2.312, 2.0, 16.892], [8.863, 8.846, 11.833], [6.253, 3.122, 16.22], [2.768, 6.024, 10.523], [2.501, 8.11, 12.09], [5.011, 2.874, 6.067], [5.503, 6.865, 5.767], [4.252, 7.87, 5.775], [9.447, 8.03, 10.511], [5.519, 4.027, 12.807], [1.04, 1.499, 10.542], [9.069, 6.907, 8.08], [4.816, 9.271, 5.059], [3.843, 2.341, 17.281], [4.912, 7.537, 10.99], [9.509, 4.886, 11.951], [2.5, 8.381, 8.123], [2.096, 2.129, 6.458], [8.59, 2.023, 6.26], [3.289, 7.552, 10.864], [5.71, 4.23, 5.486], [5.738, 3.947, 8.75], [3.942, 3.905, 13.015], [0.173, 5.639, 12.77], [6.228, 1.924, 10.673], [3.092, 3.613, 11.549], [1.685, 7.072, 7.587], [0.053, 6.23, 5.849], [9.991, 10.393, 5.976], [1.025, 9.971, 6.201], [6.451, 2.764, 17.824], [6.66, 10.376, 8.437], [6.28, 5.552, 6.273], [3.852, 8.416, 7.241], [5.303, 1.534, 5.185], [3.381, 3.003, 6.033], [5.571, 2.79, 7.612], [1.128, 8.597, 5.373], [9.295, 8.142, 13.223], [5.718, 0.02, 5.632], [2.946, 6.941, 5.282], [1.068, 5.442, 20.264], [8.127, 9.296, 18.703], [6.367, 9.278, 22.121], [6.468, 5.402, 18.284], [8.066, 7.916, 20.175], [6.365, 4.032, 22.123], [9.989, 5.514, 18.181], [8.118, 3.706, 23.934], [8.117, 8.957, 23.934], [4.615, 5.146, 22.416], [9.763, 8.192, 18.298], [4.497, 7.38, 16.861], [9.712, 1.435, 19.877], [9.866, 9.28, 22.118], [1.124, 1.263, 23.881], [8.116, 10.394, 22.408], [6.129, 6.346, 16.516], [3.0, 1.473, 19.826], [2.234, 7.517, 16.41], [9.869, 1.305, 21.927], [4.618, 1.263, 23.88], [2.863, 4.033, 22.123], [2.859, 8.623, 18.375], [1.92, 0.935, 18.085], [4.617, 10.393, 22.409], [4.765, 2.632, 19.963], [1.114, 3.703, 23.941], [7.744, 6.734, 15.486], [3.286, 5.119, 13.752], [6.366, 6.556, 21.932], [2.866, 7.809, 23.513], [8.185, 5.383, 20.255], [2.865, 2.556, 23.508], [9.353, 6.578, 14.346], [9.866, 2.559, 23.509], [2.422, 3.373, 19.388], [0.908, 9.514, 18.442], [1.112, 8.956, 23.935], [1.116, 5.144, 22.416], [9.879, 6.812, 19.821], [6.472, 10.468, 18.255], [2.868, 1.31, 21.921], [1.112, 9.095, 16.577], [2.922, 7.008, 19.82], [4.612, 3.704, 23.937], [6.396, 6.713, 19.858], [4.872, 9.103, 18.003], [9.869, 4.028, 22.122], [8.109, 1.266, 23.878], [1.098, 7.996, 19.997], [1.122, 6.516, 23.885], [1.115, 10.396, 22.408], [6.686, 7.934, 17.968], [2.871, 6.559, 21.929], [2.864, 9.284, 22.126], [9.866, 6.555, 21.931], [8.118, 6.515, 23.887], [3.929, 10.464, 13.383], [6.315, 1.423, 19.677], [6.364, 1.306, 21.922], [4.617, 8.953, 23.934], [6.367, 7.807, 23.513], [2.521, 5.849, 18.077], [8.073, 0.083, 20.32], [9.866, 7.812, 23.51], [4.551, 5.478, 20.222], [4.516, 0.117, 20.032], [6.364, 2.558, 23.506], [8.118, 5.145, 22.414], [4.616, 6.513, 23.891], [1.104, 0.386, 20.299], [3.559, 2.428, 13.591], [8.286, 5.289, 13.016], [9.183, 1.535, 10.8], [4.517, 10.125, 16.294], [1.101, 4.432, 18.474], [7.336, 3.379, 13.439], [3.035, 1.234, 11.886], [3.015, 7.844, 14.783], [7.204, 6.8, 9.951], [9.642, 0.216, 18.307], [1.992, 6.652, 13.459], [7.979, 2.552, 19.927], [2.306, 1.216, 15.485], [8.271, 4.093, 18.523], [7.68, 3.61, 15.626], [4.112, 0.865, 14.946], [0.632, 6.615, 15.297], [4.475, 4.093, 18.455], [5.758, 1.991, 15.14], [4.781, 7.945, 19.821], [10.252, 3.09, 18.941], [7.218, 8.772, 11.672], [1.438, 3.381, 16.878]]}, "structure_after_r2SCAN": {"cell_angstrom": [10.5, 10.5, 29.0], "elements": "O Si O Si O O O O O O Si O Si O O O O Si O Si O O O Si O O Si O O O O Si Si Si O O Si O Si O O O O O O O Si Si Si O Si O Si Si O Si O O O O Si O Si Si O O O O O O Si O O Hf O O O O O O O Hf O O Hf O O Hf Hf Hf Hf O O O O O Hf O O O O O Hf O Hf Hf Hf O Hf O Hf Hf O O O Hf O Hf Hf O O O O Hf O O O O O O Hf O O Hf O O Hf O O Hf Hf O O O O Yb O Ta Yb Yb O O O Yb O O Yb O Ta O Yb O O O O O", "tags": "1000110001011011010110111001100111110001110011100010011110000100000001001121121222111222111222112121122121211221121121122122122221122211211222111111111111111111111111", "positions_angstrom": [[1.497, 3.866, 9.426], [8.499, 0.38, 6.282], [6.005, 5.307, 7.874], [9.253, 5.872, 6.817], [7.155, 1.783, 11.953], [6.539, 3.409, 10.025], [2.183, 1.842, 8.063], [8.112, 10.235, 7.725], [0.698, 2.908, 6.142], [6.137, 9.096, 9.246], [9.8, 2.844, 6.989], [9.202, 5.331, 10.4], [1.093, 2.3, 9.146], [5.594, 0.103, 7.256], [4.85, 4.506, 16.105], [9.443, 3.18, 11.944], [1.512, 9.627, 7.731], [6.281, 8.047, 10.477], [10.091, 1.973, 8.326], [8.75, 6.735, 9.702], [4.188, 4.214, 9.224], [7.318, 10.379, 5.27], [7.018, 1.009, 9.566], [2.876, 4.476, 10.099], [4.653, 1.465, 10.799], [7.854, 5.862, 5.985], [1.434, 7.113, 5.968], [9.34, 10.265, 11.819], [2.902, 8.539, 9.624], [1.994, 0.681, 5.702], [9.397, 4.352, 7.356], [1.594, 2.013, 16.763], [8.774, 8.784, 11.863], [5.746, 3.11, 16.21], [2.716, 6.04, 10.406], [2.404, 8.069, 12.046], [5.011, 2.874, 6.067], [5.503, 6.865, 5.767], [4.252, 7.87, 5.775], [9.384, 7.961, 10.556], [5.331, 3.884, 12.903], [0.983, 1.482, 10.516], [9.069, 6.907, 8.08], [4.816, 9.271, 5.059], [3.13, 2.519, 16.919], [4.86, 7.521, 10.988], [9.352, 4.779, 11.944], [2.5, 8.381, 8.123], [2.096, 2.129, 6.458], [8.59, 2.023, 6.26], [3.242, 7.535, 10.847], [5.71, 4.23, 5.486], [5.738, 3.947, 8.75], [3.736, 3.97, 13.026], [-0.072, 5.628, 12.776], [6.163, 1.908, 10.695], [3.03, 3.65, 11.5], [1.685, 7.072, 7.587], [0.053, 6.23, 5.849], [9.991, 10.393, 5.976], [1.025, 9.971, 6.201], [5.747, 2.773, 17.821], [6.66, 10.376, 8.437], [6.28, 5.552, 6.273], [3.852, 8.416, 7.241], [5.303, 1.534, 5.185], [3.381, 3.003, 6.033], [5.571, 2.79, 7.612], [1.128, 8.597, 5.373], [9.108, 8.048, 13.266], [5.718, 0.02, 5.632], [2.946, 6.941, 5.282], [0.362, 5.436, 20.214], [7.439, 9.312, 18.672], [5.635, 9.31, 22.066], [5.796, 5.428, 18.226], [7.35, 7.925, 20.124], [5.633, 4.063, 22.068], [9.277, 5.527, 18.149], [7.386, 3.737, 23.878], [7.385, 8.988, 23.879], [3.883, 5.177, 22.361], [9.071, 8.209, 18.303], [3.898, 7.333, 16.768], [8.996, 1.437, 19.838], [9.134, 9.311, 22.063], [0.392, 1.294, 23.826], [7.384, 10.426, 22.353], [5.605, 6.378, 16.434], [2.281, 1.486, 19.811], [1.611, 7.534, 16.393], [9.137, 1.336, 21.872], [3.886, 1.294, 23.825], [2.131, 4.064, 22.068], [2.198, 8.592, 18.312], [1.344, 0.938, 18.006], [3.885, 10.425, 22.354], [4.033, 2.622, 19.802], [0.382, 3.735, 23.886], [7.292, 6.605, 15.424], [3.17, 5.322, 13.592], [5.634, 6.587, 21.876], [2.134, 7.841, 23.458], [7.466, 5.398, 20.219], [2.133, 2.588, 23.453], [8.979, 6.463, 14.356], [9.134, 2.59, 23.454], [1.768, 3.369, 19.246], [0.226, 9.509, 18.398], [0.38, 8.988, 23.88], [0.384, 5.175, 22.361], [9.181, 6.824, 19.78], [5.736, 10.436, 18.296], [2.136, 1.341, 21.866], [0.38, 9.035, 16.564], [2.248, 7.0, 19.766], [3.88, 3.735, 23.882], [5.711, 6.714, 19.808], [4.208, 9.041, 17.912], [9.137, 4.06, 22.067], [7.377, 1.298, 23.823], [0.423, 7.983, 19.931], [0.39, 6.547, 23.83], [0.383, 10.427, 22.353], [6.071, 7.941, 17.858], [2.139, 6.591, 21.874], [2.132, 9.315, 22.071], [9.134, 6.586, 21.876], [7.386, 6.546, 23.832], [3.528, 10.583, 13.425], [5.596, 1.425, 19.657], [5.632, 1.337, 21.867], [3.885, 8.984, 23.879], [5.635, 7.838, 23.458], [1.867, 5.834, 18.034], [7.382, 0.087, 20.284], [9.134, 7.843, 23.455], [3.844, 5.489, 20.158], [3.79, 0.158, 20.12], [5.632, 2.589, 23.451], [7.386, 5.176, 22.358], [3.884, 6.544, 23.836], [0.387, 0.409, 20.239], [3.137, 2.582, 13.645], [8.08, 5.086, 13.012], [9.122, 1.462, 10.805], [3.821, 10.201, 16.347], [0.401, 4.439, 18.403], [7.118, 3.24, 13.554], [2.871, 1.333, 11.862], [2.357, 8.04, 14.792], [7.14, 6.796, 9.903], [8.961, 0.223, 18.269], [1.687, 6.721, 13.402], [7.264, 2.536, 19.878], [1.616, 1.213, 15.361], [7.583, 4.082, 18.49], [7.268, 3.495, 15.772], [3.524, 0.993, 15.006], [0.193, 6.429, 15.352], [3.799, 4.111, 18.323], [5.294, 1.938, 15.18], [4.115, 7.948, 19.739], [9.572, 3.121, 19.005], [7.139, 8.738, 11.666], [0.609, 3.326, 16.824]]}, "run_times": ["melt and quench of 2 cells with the learned potential PET-MAD, 64 runs (166 atoms): 2,061 to 5,567 s each on 4 vCPUs (AMD EPYC, Intel Xeon).", "r²SCAN relaxation in VASP, 128 runs (166 atoms): 935 to 7,889 s each on 16 vCPUs (AMD EPYC, Intel Xeon).", "HSE06 single point in VASP, 4 runs (166 atoms): 1,552 to 1,945 s each on 16 vCPUs (AMD EPYC)."]}